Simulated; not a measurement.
{"formula": "LaOS", "space_group": "Cmce", "property": "point defect", "of": {"defect": "Cl on O's site"}, "method": {"name": "DD-RSH-CAM supercell at one k-point, with the atoms held where r²SCAN left them after a search in PBEsol, and corrected for its size", "program": "VASP 6.6.1, with our DFT code for the band gap and the permittivities, and pydefect 0.10.1 for the correction", "known_error": "Seventeen donors' levels were 0.19 eV from measured ones on average, but the six deeper than 0.1 eV were 0.4 off and the worst 1.7."}, "notes": ["Charges from +1 to −1 were calculated, in a supercell of 72 atoms whose images lie 11.9 Å apart. There, at one mean-value k-point, away from Γ, VASP relaxed nine defect structures with PBEsol, and then, with r²SCAN, the best at each charge that the defect held. A relaxation stops, often at its first step in the second functional, once it is predicted to gain under 4 meV more in the first or 8 meV in the second, and that gain is counted. One that runs out of steps may have up to 50 meV left. The size correction (after Kumagai and Oba) uses a static permittivity of 12.6 to 16.8 by axis.", "Only the nearest neighbours are listed, so longer bonds may be left out.", "In our tests on nine oxides of Zn, Cd or main-group metals, DD-RSH-CAM's gap was always wider than the measured one, by 0.7 eV on average. So this gap may be too wide, and levels may lie nearer one edge or both than is given.", "The remaining notes are on the crystal's structure and ground state.", "The gap in r²SCAN is typically 20 to 30% too narrow, by our tests."], "caution": "Some of these results are doubtful; see the notes after them.", "structure": {"cell": {"a": 13.271, "b": 5.95, "c": 5.945}, "sites": [["La", "8d", 0.1612, 0, 0], ["O", "8e", 0.25, 0.2442, 0.25], ["S", "8f", 0, 0.1247, 0.625]], "relaxed_in": "r²SCAN", "starting_structure": "a measured one from the Crystallography Open Database"}, "values": {"host_band_gap_eV": 3.02, "stable_charges": null, "transition_levels": [{"charges": "+1/-1", "above_valence_band_eV": null, "below_conduction_band_eV": null}]}, "ground_state": {"method": "r²SCAN", "program": "our DFT code", "energy_above_hull_meV_per_atom": 0, "magnetic_order": "none"}, "notes_on_the_results": {"notes": ["VASP then ran DD-RSH-CAM on three of the defect's structures and on the perfect cell, with the atoms held. Those are the states that were stable in r²SCAN or might become so, and the hybrid hasn't tested any other charge. The valence-band top is the perfect cell's highest level, moved by r²SCAN's step from its k-point to the true top, and the gap of 3.0 eV is DD-RSH-CAM's by our DFT code. DD-RSH-CAM's share of exact exchange falls from 100% at short range to 19% at long range, which is the inverse of the crystal's electronic permittivity, and is half way between at 0.4 Å.", "The study in r²SCAN has these doubts. At a charge of −1, but for the move of the conduction-band bottom to HSE06's, electrons are bound hardly more deeply than in the perfect crystal, if at all, and may lie on the host. So that charge isn't counted. Whether a charge more negative than +1 is stable isn't known, since that turns on an energy that this method can't give. The hybrid ran only on its structures, so a level beside a charge of −1 isn't settled here either.", "As the Fermi level rises through the gap, the defect's charge seems to go from +1 to −1. (+1/−1) isn't settled, and came out 1.86 eV above the valence-band top and 1.16 eV below the conduction-band bottom. It takes more than one electron at once (negative U), and there the charge 0 lies 0.25 eV higher.", "Counting from the valence-band top, the study from r²SCAN's energies, in HSE06's gap of 2.5 eV, has (+1/−1) at 1.42 eV. That puts (+1/−1) 1.07 eV below HSE06's conduction-band bottom. Not all of that study's levels are settled.", "At a charge of +1, it has 4 La at 2.70 to 2.73 Å and 4 O at 3.00 Å, where O had 4 La at 2.39 to 2.43 Å and 4 O at 2.97 Å. At a charge of −1, it has 4 La at 2.71 to 2.77 Å and 4 O at 2.98 to 3.03 Å, where O had 4 La at 2.39 to 2.43 Å and 4 O at 2.97 Å.", "Much of the conduction-band bottom lies on La, whose 4f levels r²SCAN misplaces, so the defect's levels are less sure than usual."]}, "run_times": {"this_property": ["Our DFT code, r²SCAN DFPT permittivity and Born charges with their ground state (12 atoms, 64 k-points, further k-points of its own for the field's response): 27 s on 16 vCPUs (AMD EPYC).", "Our DFT code, RPA@r²SCAN dielectric matrix at one q-point with its ground state (12 atoms, 4 k-points, 979 empty bands, 150 eV screening cutoff): 42 s on 16 vCPUs (Intel Xeon).", "Our DFT code, DD-RSH-CAM single point (12 atoms, 36 k-points): 45 s on 16 vCPUs (AMD EPYC).", "Our DFT code, DD-RSH-CAM's screened stand-in single point with band energies (12 atoms, 36 k-points, bands at 2 k-points): 63 s on 16 vCPUs (AMD EPYC).", "Our DFT code, r²SCAN single point (12 atoms, 36 k-points): 7 s on 4 vCPUs (AMD EPYC).", "Our DFT code, HSE06 single point with band energies (12 atoms, 36 k-points, bands at 2 k-points): 71 s on 16 vCPUs (AMD EPYC).", "Our DFT code, r²SCAN single point with band energies (12 atoms, 90 k-points, bands at 4 k-points): 12 s on 4 vCPUs (AMD EPYC).", "Our DFT code, r²SCAN DFPT Γ-point phonons, permittivity and Born charges with their ground state (12 atoms, 64 k-points, further k-points of its own for the field's response): 41 s on 16 vCPUs (AMD EPYC).", "pydefect, finite-size charge corrections, 10 runs: 2 s each on 4 vCPUs (AMD EPYC), summing to 20 s.", "Its runs, timed or not, include those on the perfect crystal, and the semilocal search for the defect's structures."]}}